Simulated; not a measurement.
{"formula": "Hf3Ti2Al", "space_group": "Cmmm", "property": "magnetic moments under pressure", "method": {"name": "r²SCAN, from cells of slightly less and more volume with the shape and atoms relaxed, at 0 K", "program": "dft", "known_error": "In our tests of r²SCAN on three strongly magnetic metals, the net moment's fall with pressure was within 12% of the measured one in two of them, but three times too small in YFe₂, and in 29 crystals whose d ln m/d ln V was 1 or more, another meta-GGA found no magnetic order in half, and typically differed by a factor of two in the rest."}, "notes": ["The values leave out spin–orbit coupling.", "The remaining notes are on the crystal's structure and ground state.", "r²SCAN can give a metal moments that are too large, or that the real one lacks, and can choose the wrong order."], "values": {"log_moment_slope_with_log_volume": 2.38, "hydrostatic_bulk_modulus_GPa": 104}, "structure": {"cell": {"a": 4.451, "b": 13.711, "c": 3.863}, "sites": [["Hf", "2a", 0, 0, 0], ["Hf", "4i", 0, 0.3353, 0], ["Ti", "4j", 0, 0.171, 0.5], ["Al", "2c", 0.5, 0, 0.5]], "relaxed_in": "r²SCAN", "starting_structure": "a calculated one from the Alexandria database"}, "ground_state": {"method": "r²SCAN", "program": "dft", "energy_above_hull_meV_per_atom": 59, "magnetic_order": "antiferromagnetic"}, "notes_on_the_results": {"notes": ["With 2% less and more volume (steps of 0.02 in ln V), and the shape and atoms relaxed, in the same magnetic order, the pressure changes by +2.15 and −2.01 GPa, which is a bulk modulus of 104 GPa. Each 1% of volume changes a by 0.46%, b by 0.43% and c by 0.11%.", "The integral of the spin density's size, which is 0.64 μB per atom, changes by −4.81% when squeezed and by +4.70% when stretched, so d ln m/d ln V is 2.38."]}, "run_times": {"this_property": ["r²SCAN relaxation in a fixed cell, 8 runs (12 atoms, 432 k-points, spin-polarised): from 44 s (1 step) to 2.1 min (3 steps) on 16 vCPUs (Intel Xeon), summing to 12 min."]}}